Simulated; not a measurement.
{"material": "β-AlIn₀.₂₅Ga₀.₇₅O₃/β-Al₀.₅In₀.₂₅Ga₁.₂₅O₃ on β-Ga₂O₃(001)", "family": "junctions of β-Ga₂O₃'s alloys", "design": {"substrate": "beta-Ga2O3", "face": "001", "first": "beta-AlIn0.25Ga0.75O3", "second": "beta-Al0.5In0.25Ga1.25O3"}, "junction": "β-AlIn₀.₂₅Ga₀.₇₅O₃/β-Al₀.₅In₀.₂₅Ga₁.₂₅O₃ on β-Ga₂O₃(001)", "structure": "β-gallia", "substrate": "β-Ga₂O₃", "face": "(001)", "method": {"program": "dft", "version": "0.2.0 for most permittivities and relaxations of superlattices", "settings": "PAW at 520 eV. Each layer is relaxed in r²SCAN as a strained bulk crystal. Its band edges are those of a dielectric-dependent hybrid, which is PBE0 with its share of exact exchange set once to the inverse of the layer's electronic permittivity in r²SCAN. r²SCAN adds the shifts from a finer k-mesh and from spin–orbit coupling. The potentials at the atoms of an r²SCAN superlattice line up the two layers, whose middles are held while the interfaces relax, and the barriers are the mean of its two interfaces'."}, "check_against_measurements": {"summary": "The barrier for electrons was compared with 10 measured junctions of β-(Al,Ga)₂O₃ on β-Ga₂O₃ (Bhuiyan et al., 2020, 2021 and 2023; Wakabayashi et al., 2018), each a valence offset from photoemission plus measured gaps, with up to 52% Al, which was rounded to eighths. Its mean error was 0.07 eV in a value and 0.12 eV in a change between two junctions, but nine of the ten come from one laboratory and are uncertain by 0.15 to 0.2 eV, and four are on (100), which isn't offered here since its calculated value depends by up to 0.2 eV on where the alloy's cell is cut. The barrier for holes, on which the type of alignment rests, failed its check, and the face's effect, alloys with In or more Al, other substrates and the gaps are unchecked.", "properties": {"barrier for electrons": {"bar": "met", "least_change_taken_as_resolved": "0.2 eV"}}, "failed": {"barrier for holes": "an error in a change of 0.133 eV, against a bar of 0.06 and 0.125 for predicting no change"}}, "warnings": "An alloy is one small ordered cell, the interfaces are undoped, and the atoms don't vibrate. Whether a layer could be grown, or would relax its strain, separate or take another structure, is untested.", "definitions": "The barrier for electrons is the second layer's conduction edge less the first's, and that for holes is the first's valence edge less the second's. Of the four methods, the last is the result, and the only one that the check against measurements speaks of. The substrate only sets the lattice in the plane. Strain is positive under tension, against a lattice that in an alloy is interpolated linearly between calculated ones.", "barriers_from_the_first_layer_into_the_second_eV": {"r²SCAN": {"electrons": -0.313, "holes": -0.064}, "HSE06": {"electrons": -0.289, "holes": -0.088}, "dielectric-dependent hybrid": {"electrons": -0.348, "holes": -0.2}, "that hybrid with spin–orbit coupling": {"electrons": -0.348, "holes": -0.199}}, "calculated_alignment": "straddling (type I)", "layers": [{"material": "β-AlIn₀.₂₅Ga₀.₇₅O₃", "is_an_ordered_model_of_an_alloy": true, "strains_along_the_cell_vectors_in_the_plane_percent": [0.34, 0.6], "principal_strains_in_the_plane_percent": [0.34, 0.6], "strain_along_the_growth_percent": 0.02, "mean_bonds_A": {"In–O": 2.133, "Al–O": 1.958, "Ga–O in tetrahedra": 1.843, "Al–O in tetrahedra": 1.798}, "electronic_permittivity_r2scan": 3.4, "share_of_exact_exchange": 0.294, "orbitals_of_the_edges_r2scan": {"valence": {"O 2p": 0.98, "Al 3p": 0.007}, "conduction": {"O 2s": 0.285, "O 2p": 0.09, "In 5s": 0.163, "Al 3s": 0.141, "Al 3p": 0.008, "Ga 4s": 0.298, "Ga 4p": 0.011}}, "gap_eV": {"r²SCAN": 3.428, "HSE06": 4.528, "dielectric-dependent hybrid": 5.705, "that hybrid with spin–orbit coupling": 5.706}, "structure_before_relaxing_A": {"symbols": ["O", "O", "O", "O", "O", "O", "O", "O", "O", "O", "O", "O", "In", "Al", "Al", "Al", "Ga", "Ga", "Al", "Ga"], "cell": [[12.254, 0.0, 0.0], [0.0, 3.039, 0.0], [-1.336968, 0.0, 5.59338]], "positions": [[1.874844, 0.0, 0.615272], [8.001844, 1.5195, 0.615272], [5.734383, 0.0, 1.437499], [11.861383, 1.5195, 1.437499], [9.549803, 0.0, 2.444307], [3.422803, 1.5195, 2.444307], [1.367229, 0.0, 3.149073], [7.494229, 1.5195, 3.149073], [5.182649, 0.0, 4.155881], [-0.944351, 1.5195, 4.155881], [9.042189, 0.0, 4.978108], [2.915189, 1.5195, 4.978108], [7.667832, 0.0, 1.756321], [1.540832, 1.5195, 1.756321], [3.2492, 0.0, 3.837059], [9.3762, 1.5195, 3.837059], [10.877062, 0.0, 1.146643], [4.750062, 1.5195, 1.146643], [0.039971, 0.0, 4.446737], [6.166971, 1.5195, 4.446737]]}, "structure_after_relaxing_A": {"symbols": ["O", "O", "O", "O", "O", "O", "O", "O", "O", "O", "O", "O", "In", "Al", "Al", "Al", "Ga", "Ga", "Al", "Ga"], "cell": [[12.254, 0.0, 0.0], [0.0, 3.039, 0.0], [-1.364949, 0.0, 5.610081]], "positions": [[1.808498, -0.0, 0.628786], [8.062343, 1.5195, 0.449334], [5.549561, -0.0, 1.362274], [11.947507, 1.5195, 1.499186], [9.696151, 0.0, 2.585628], [3.280902, 1.5195, 2.424053], [1.323047, 0.0, 3.18944], [7.573299, 1.5195, 3.324732], [5.024516, -0.0, 4.069079], [-0.863405, 1.5195, 4.240755], [9.226523, 0.0, 5.025425], [2.862748, 1.5195, 4.87673], [7.638249, 0.0, 1.789975], [1.497318, 1.5195, 1.775201], [3.146693, -0.0, 3.775803], [9.518249, 1.5195, 3.940424], [10.962778, 0.0, 1.209704], [4.560735, 1.5195, 1.061605], [0.041954, 0.0, 4.493204], [6.032838, 1.5195, 4.379474]]}}, {"material": "β-Al₀.₅In₀.₂₅Ga₁.₂₅O₃", "is_an_ordered_model_of_an_alloy": true, "strains_along_the_cell_vectors_in_the_plane_percent": [-0.57, -0.49], "principal_strains_in_the_plane_percent": [-0.57, -0.49], "strain_along_the_growth_percent": 0.54, "mean_bonds_A": {"In–O": 2.132, "Al–O": 1.954, "Ga–O": 1.995, "Ga–O in tetrahedra": 1.845}, "electronic_permittivity_r2scan": 3.6, "share_of_exact_exchange": 0.278, "orbitals_of_the_edges_r2scan": {"valence": {"O 2p": 0.982, "Ga 3d": 0.009}, "conduction": {"O 2s": 0.294, "O 2p": 0.065, "In 5s": 0.137, "Al 3s": 0.076, "Ga 4s": 0.414, "Ga 4p": 0.009}}, "gap_eV": {"r²SCAN": 3.051, "HSE06": 4.152, "dielectric-dependent hybrid": 5.158, "that hybrid with spin–orbit coupling": 5.159}, "structure_before_relaxing_A": {"symbols": ["O", "O", "O", "O", "O", "O", "O", "O", "O", "O", "O", "O", "In", "Al", "Ga", "Al", "Ga", "Ga", "Ga", "Ga"], "cell": [[12.254, 0.0, 0.0], [0.0, 3.039, 0.0], [-1.350097, 0.0, 5.674144]], "positions": [[1.873399, 0.0, 0.624156], [8.000399, 1.5195, 0.624156], [5.731009, 0.0, 1.458255], [11.858009, 1.5195, 1.458255], [9.544065, 0.0, 2.479601], [3.417065, 1.5195, 2.479601], [1.359837, 0.0, 3.194543], [7.486837, 1.5195, 3.194543], [5.172894, 0.0, 4.215889], [-0.954106, 1.5195, 4.215889], [9.030503, 0.0, 5.049988], [2.903503, 1.5195, 5.049988], [7.663709, 0.0, 1.781681], [1.536709, 1.5195, 1.781681], [3.240193, 0.0, 3.892463], [9.367193, 1.5195, 3.892463], [10.87437, 0.0, 1.163199], [4.74737, 1.5195, 1.163199], [0.029533, 0.0, 4.510944], [6.156533, 1.5195, 4.510944]]}, "structure_after_relaxing_A": {"symbols": ["O", "O", "O", "O", "O", "O", "O", "O", "O", "O", "O", "O", "In", "Al", "Ga", "Al", "Ga", "Ga", "Ga", "Ga"], "cell": [[12.254, 0.0, 0.0], [0.0, 3.039, 0.0], [-1.357495, 0.0, 5.686723]], "positions": [[1.833737, -0.0, 0.675448], [8.086877, 1.5195, 0.486516], [5.567085, -0.0, 1.373187], [11.932303, 1.5195, 1.487294], [9.687094, 0.0, 2.614732], [3.297608, 1.5195, 2.429981], [1.309746, -0.0, 3.155807], [7.592457, 1.5195, 3.369727], [5.117476, -0.0, 4.146553], [-0.941034, 1.5195, 4.277917], [9.189158, 0.0, 5.091398], [2.829021, 1.5195, 4.983509], [7.647793, 0.0, 1.826284], [1.483876, 1.5195, 1.797271], [3.184284, -0.0, 3.826205], [9.480741, 1.5195, 3.991919], [10.934995, -0.0, 1.208879], [4.576566, 1.5195, 1.082319], [0.049668, -0.0, 4.56058], [6.105603, 1.5195, 4.481702]]}}], "superlattice": {"thicknesses_A": {"β-Al₀.₅In₀.₂₅Ga₁.₂₅O₃": 14.2, "β-AlIn₀.₂₅Ga₀.₇₅O₃": 14.0}, "atoms_held": [1, 4, 7, 10, 13, 16, 19, 21, 23, 25, 26, 28, 31, 34, 37, 39, 41, 44, 46, 48, 51, 53, 54, 56, 58, 60, 63, 66, 69, 72, 75, 78, 80, 82, 85, 88, 91, 93, 95, 98], "structure_before_relaxing_A": {"symbols": ["O", "O", "O", "O", "O", "O", "O", "O", "O", "O", "O", "O", "O", "O", "O", "O", "O", "O", "O", "O", "O", "O", "O", "O", "O", "O", "O", "O", "O", "O", "In", "In", "In", "Al", "Al", "Al", "Ga", "Ga", "Al", "Al", "Ga", "Ga", "Ga", "Ga", "Ga", "Ga", "Ga", "Ga", "Ga", "Ga", "O", "O", "O", "O", "O", "O", "O", "O", "O", "O", "O", "O", "O", "O", "O", "O", "O", "O", "O", "O", "O", "O", "O", "O", "O", "O", "O", "O", "O", "O", "In", "In", "Al", "Al", "Al", "Al", "Al", "Al", "Al", "Al", "Ga", "Ga", "Ga", "Ga", "Al", "Al", "Al", "Ga", "Ga", "Ga"], "cell": [[12.254, 0.0, 0.0], [0.0, 3.039, 0.0], [5.44789, 0.0, 28.24201]], "positions": [[1.833737, 0.0, 0.675448], [12.730242, 0.0, 6.362171], [11.372747, 0.0, 12.048894], [8.086877, 1.5195, 0.486516], [6.729382, 1.5195, 6.173239], [5.371887, 1.5195, 11.859962], [5.567085, 0.0, 1.373187], [4.20959, 0.0, 7.05991], [2.852095, 0.0, 12.746633], [11.932303, 1.5195, 1.487294], [10.574808, 1.5195, 7.174017], [9.217313, 1.5195, 12.86074], [9.687094, 0.0, 2.614732], [8.329599, 0.0, 8.301455], [6.972104, 0.0, 13.988178], [3.297608, 1.5195, 2.429981], [1.940113, 1.5195, 8.116704], [12.836618, 1.5195, 13.803427], [1.309746, 0.0, 3.155807], [12.206251, 0.0, 8.84253], [7.592457, 1.5195, 3.369727], [6.234962, 1.5195, 9.05645], [5.117476, 0.0, 4.146553], [3.759981, 0.0, 9.833276], [11.312966, 1.5195, 4.277917], [9.955471, 1.5195, 9.96464], [9.189158, 0.0, 5.091398], [7.831663, 0.0, 10.778121], [2.829021, 1.5195, 4.983509], [13.725526, 1.5195, 10.670232], [7.647793, 0.0, 1.826284], [6.290298, 0.0, 7.513007], [4.932803, 0.0, 13.19973], [1.483876, 1.5195, 1.797271], [12.380381, 1.5195, 7.483994], [11.022886, 1.5195, 13.170717], [3.184284, 0.0, 3.826205], [14.080789, 0.0, 9.512928], [9.480741, 1.5195, 3.991919], [8.123246, 1.5195, 9.678642], [10.934995, 0.0, 1.208879], [9.5775, 0.0, 6.895602], [8.220005, 0.0, 12.582325], [4.576566, 1.5195, 1.082319], [3.219071, 1.5195, 6.769042], [14.115576, 1.5195, 12.455765], [12.303668, 0.0, 4.56058], [10.946173, 0.0, 10.247303], [6.105603, 1.5195, 4.481702], [4.748108, 1.5195, 10.168425], [9.986286, 0.0, 17.650634], [8.621337, 0.0, 23.260715], [3.986131, 1.5195, 17.471182], [14.875182, 1.5195, 23.081263], [13.727349, 0.0, 18.384122], [12.3624, 0.0, 23.994203], [7.871295, 1.5195, 18.521034], [6.506346, 1.5195, 24.131115], [5.619939, 0.0, 19.607476], [16.50899, 0.0, 25.217557], [11.45869, 1.5195, 19.445901], [10.093741, 1.5195, 25.055982], [10.865784, 0.0, 14.601207], [9.500835, 0.0, 20.211288], [8.135886, 0.0, 25.821369], [4.862036, 1.5195, 14.736499], [15.751087, 1.5195, 20.34658], [14.386138, 1.5195, 25.956661], [14.567253, 0.0, 15.480846], [13.202304, 0.0, 21.090927], [11.837355, 0.0, 26.701008], [8.679332, 1.5195, 15.652522], [7.314383, 1.5195, 21.262603], [5.949434, 1.5195, 26.872684], [6.51526, 0.0, 16.437192], [5.150311, 0.0, 22.047273], [16.039362, 0.0, 27.657354], [12.405485, 1.5195, 16.288497], [11.040536, 1.5195, 21.898578], [9.675587, 1.5195, 27.508659], [15.816037, 0.0, 18.811823], [14.451088, 0.0, 24.421904], [9.675106, 1.5195, 18.797049], [8.310157, 1.5195, 24.40713], [12.68943, 0.0, 15.18757], [11.324481, 0.0, 20.797651], [9.959532, 0.0, 26.407732], [6.806986, 1.5195, 15.352191], [5.442037, 1.5195, 20.962272], [16.331088, 1.5195, 26.572353], [6.886566, 0.0, 18.231552], [5.521617, 0.0, 23.841633], [12.738523, 1.5195, 18.083453], [11.373574, 1.5195, 23.693534], [9.584691, 0.0, 15.904971], [8.219742, 0.0, 21.515052], [6.854793, 0.0, 27.125133], [3.321575, 1.5195, 15.791241], [14.210626, 1.5195, 21.401322], [12.845677, 1.5195, 27.011403]]}, "structure_after_relaxing_A": {"symbols": ["O", "O", "O", "O", "O", "O", "O", "O", "O", "O", "O", "O", "O", "O", "O", "O", "O", "O", "O", "O", "O", "O", "O", "O", "O", "O", "O", "O", "O", "O", "In", "In", "In", "Al", "Al", "Al", "Ga", "Ga", "Al", "Al", "Ga", "Ga", "Ga", "Ga", "Ga", "Ga", "Ga", "Ga", "Ga", "Ga", "O", "O", "O", "O", "O", "O", "O", "O", "O", "O", "O", "O", "O", "O", "O", "O", "O", "O", "O", "O", "O", "O", "O", "O", "O", "O", "O", "O", "O", "O", "In", "In", "Al", "Al", "Al", "Al", "Al", "Al", "Al", "Al", "Ga", "Ga", "Ga", "Ga", "Al", "Al", "Al", "Ga", "Ga", "Ga"], "cell": [[12.254, 0.0, 0.0], [0.0, 3.039, 0.0], [5.44789, 0.0, 28.24201]], "positions": [[1.807213, 0.0, 0.622532], [12.730242, 0.0, 6.362171], [11.369602, -0.0, 12.07022], [8.053404, 1.5195, 0.472752], [6.729382, 1.5195, 6.173239], [5.376229, 1.5195, 11.856268], [5.562106, -0.0, 1.388312], [4.20959, 0.0, 7.05991], [2.835469, -0.0, 12.739605], [11.937616, 1.5195, 1.513104], [10.574808, 1.5195, 7.174017], [9.227447, 1.5195, 12.868169], [9.680324, -0.0, 2.61849], [8.329599, 0.0, 8.301455], [6.989416, 0.0, 13.977824], [3.293526, 1.5195, 2.408113], [1.940113, 1.5195, 8.116704], [12.824097, 1.5195, 13.841921], [1.312905, 0.0, 3.150126], [12.206251, 0.0, 8.84253], [7.592171, 1.5195, 3.369769], [6.234962, 1.5195, 9.05645], [5.113081, -0.0, 4.152876], [3.759981, 0.0, 9.833276], [11.309192, 1.5195, 4.282862], [9.955471, 1.5195, 9.96464], [9.189158, 0.0, 5.091398], [7.8338, 0.0, 10.777107], [2.829021, 1.5195, 4.983509], [13.714303, 1.5195, 10.674267], [7.643356, 0.0, 1.820641], [6.290298, 0.0, 7.513007], [4.924625, 0.0, 13.191258], [1.493371, 1.5195, 1.769246], [12.380381, 1.5195, 7.483994], [11.027827, 1.5195, 13.198968], [3.179187, 0.0, 3.818229], [14.080789, 0.0, 9.512928], [9.475447, 1.5195, 3.994569], [8.123246, 1.5195, 9.678642], [10.948994, -0.0, 1.241772], [9.5775, 0.0, 6.895602], [8.234524, 0.0, 12.570346], [4.583113, 1.5195, 1.064699], [3.219071, 1.5195, 6.769042], [14.089096, 1.5195, 12.466212], [12.303668, 0.0, 4.56058], [10.95081, -0.0, 10.2558], [6.105603, 1.5195, 4.481702], [4.747237, 1.5195, 10.165191], [9.984322, 0.0, 17.647865], [8.621337, 0.0, 23.260715], [3.986574, 1.5195, 17.467996], [14.875182, 1.5195, 23.081263], [13.727349, 0.0, 18.384122], [12.364056, 0.0, 23.992563], [7.871295, 1.5195, 18.521034], [6.50766, 1.5195, 24.128948], [5.619939, 0.0, 19.607476], [16.509367, -0.0, 25.222384], [11.45869, 1.5195, 19.445901], [10.096015, 1.5195, 25.057391], [10.860217, 0.0, 14.598407], [9.500835, 0.0, 20.211288], [8.138762, -0.0, 25.824154], [4.861103, 1.5195, 14.724478], [15.751087, 1.5195, 20.34658], [14.387135, 1.5195, 25.96693], [14.572412, 0.0, 15.469874], [13.202304, 0.0, 21.090927], [11.843597, -0.0, 26.707955], [8.681969, 1.5195, 15.64075], [7.314383, 1.5195, 21.262603], [5.947827, 1.5195, 26.871019], [6.522292, 0.0, 16.425554], [5.150311, 0.0, 22.047273], [16.039388, -0.0, 27.675908], [12.406722, 1.5195, 16.288342], [11.040536, 1.5195, 21.898578], [9.689666, 1.5195, 27.513363], [15.816037, 0.0, 18.811823], [14.45387, -0.0, 24.428727], [9.675106, 1.5195, 18.797049], [8.311199, 1.5195, 24.410185], [12.692106, 0.0, 15.187567], [11.324481, 0.0, 20.797651], [9.964907, -0.0, 26.411164], [6.813271, 1.5195, 15.33485], [5.442037, 1.5195, 20.962272], [16.32942, 1.5195, 26.589993], [6.885147, 0.0, 18.226075], [5.521617, 0.0, 23.841633], [12.738468, 1.5195, 18.085101], [11.373574, 1.5195, 23.693534], [9.58, -0.0, 15.903969], [8.219742, 0.0, 21.515052], [6.851283, -0.0, 27.124148], [3.325134, 1.5195, 15.787814], [14.210626, 1.5195, 21.401322], [12.850311, 1.5195, 27.028594]]}}, "run_times": ["r²SCAN relaxation of a strained layer in the DFT code, 2 runs (20 atoms): 33 to 57 s each on 16 vCPUs (AMD EPYC, Intel Xeon).", "r²SCAN bands and permittivity of a strained layer in the DFT code, 2 runs (20 atoms): 156 to 188 s each on 16 vCPUs (AMD EPYC).", "r²SCAN, HSE06, dielectric-dependent hybrid and spin–orbit levels of a strained layer in the DFT code, 2 runs (20 atoms): 87 to 96 s each on 16 vCPUs (AMD EPYC).", "r²SCAN relaxation of the superlattice (100 atoms): 59 s on 16 vCPUs (AMD EPYC)."]}